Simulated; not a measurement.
{"formula": "Rb2OsBr6", "space_group": "I4/mmm", "property": "refractive index and optical absorption", "method": {"name": "r²SCAN+rVV10 by independent particles, moved to HSE06's gap, without excitons, local fields, phonons or spin–orbit coupling", "program": "dft", "known_error": "In our test on PbTe, whose gap spin–orbit coupling nearly closes, this method falsely made it a solar cell of 28% efficiency."}, "notes": ["Spin–orbit coupling, which is left out, may change the gap and this spectrum.", "The onsets share the error of HSE06's gap. In our one test on a magnet of a 4d or 5d metal HSE06's gap was about 2 eV wider than the measured one, and in 44 magnetic insulators of 3d metals it missed by 0.7 eV on average.", "The remaining notes are on the crystal's structure and ground state.", "The ground state's two gaps alone don't show whether spin–orbit coupling has inverted the bands.", "Without a U, the gap in r²SCAN+rVV10 of a compound with moments on an open d shell can be several times too narrow.", "With spin–orbit coupling a gap in r²SCAN+rVV10 is usually too narrow, unless the bands are inverted, so it needn't be nearer the real one than the gap without.", "The magnetic orders were compared without spin–orbit coupling, which is strong on Os, and can change which is lowest.", "r²SCAN+rVV10 can choose the wrong magnetic order, or give one to a crystal that really has none."], "caution": "Some of these results are doubtful; see the notes after them.", "structure": {"cell": {"a": 7.491, "c": 9.884}, "sites": [["Rb", "4d", 0, 0.5, 0.25], ["Os", "2a", 0, 0, 0], ["Br", "4e", 0, 0, 0.249], ["Br", "8h", 0.2368, 0.2368, 0]], "relaxed_in": "r²SCAN+rVV10", "starting_structure": "a calculated one, made by putting other elements into a structure from the Materials Project or the Crystallography Open Database and relaxing it with the learned potential PET-OMat"}, "values": {"refractive_index_at_long_wavelengths": 2.07, "electronic_permittivity": 4.29, "refractive_index_at_589_nm": 2.29, "refractive_index_at_589_nm_by_polarisation": {"across c": 2.21, "along c": 2.46}, "birefringence_at_long_wavelengths": 0.115, "birefringence_at_589_nm": 0.25, "abbe_number": null, "onset_of_direct_absorption_at_1_per_μm_eV": 2.58, "onset_above_band_gap_eV": 1.2, "onset_of_direct_absorption_at_10_per_μm_eV": 2.61, "direct_absorption_at_589_nm_per_μm": 0.54, "efficiency_of_an_ideal_solar_cell_0.5_μm_thick_by_direct_absorption_percent": 8.0}, "ground_state": {"method": "r²SCAN+rVV10", "program": "dft", "energy_above_hull_meV_per_atom": 0, "magnetic_order": "antiferromagnetic"}, "notes_on_the_results": {"notes": ["Spin–orbit coupling takes much of r²SCAN+rVV10's gap, so this spectrum, which lacks it, may be far from the real one.", "Every transition is moved up by 1.10 eV, which makes the least direct gap 1.47 eV, as in HSE06. The band gap in HSE06 is 1.38 eV, and without phonons nothing is absorbed between the two.", "The transition across r²SCAN+rVV10's least direct gap is forbidden or nearly so: its Kane energy 2|p|²/m is under 0.01 eV. No transition at that point up to 3.0 eV higher has a mean Kane energy of 1 eV.", "Direct absorption that is under 1 per μm, but can still matter in a thick piece, begins at the least direct gap of 1.47 eV.", "Some polarisation reaches 1 per μm at 2.12 eV, but from 2.22 to 2.58 eV none does, and only at 2.58 eV do they all. By axis, it is first reached at 2.58 eV across c and 2.12 eV along c. In between, the strongest absorption falls back to 0.01 per μm, at 2.53 eV.", "Up to 8 eV, the mean ε₂, smoothed by 0.1 eV, has peaks of 4.2 at 2.7 eV, 3.4 at 3.2 eV, 3.5 at 5.1 eV and 2.9 at 6.8 eV.", "Light of 589 nm lies above the direct gap, so the index there is the real part of a complex one, which we haven't tested and which can change fast with the wavelength. The mean index rises by 0.6136 from 656 to 486 nm, for an Abbe number of 2.1, which doesn't count, since the crystal absorbs at or near those wavelengths.", "Sunlight (AM1.5G) offers 33.8 mA/cm² above the band gap of 1.38 eV, of which a film 500 nm thick on a mirror, with no reflection at its front, absorbs 8.3 by direct transitions. With only the radiative loss of a perfect absorber with that gap, a film's efficiency would be 8.0%. That is as uncertain as the absorption near the edge.", "The shift exceeds the gap that it corrects, so the strength of the absorption near the edge is uncertain. Where that absorption is strong, the index is uncertain too, even at long wavelengths. In a magnet one shift for all transitions is crude, and those within an ion's own shell, which colour many such crystals, are missing. If p, d or f levels of Os form a band edge, spin–orbit coupling mixes them, which can brighten a weak or forbidden transition, though not one that parity forbids, and can shrink the spread between polarisations.", "A weaker band lies below the main absorption, and the onset at 1 per μm may be either's.", "The remaining notes are on the crystal's structure and ground state.", "The crystal's relaxation began in space group Fm-3m with 9 atoms in the primitive cell, and didn't keep that symmetry.", "By the formula's charges, its Os has four 5d electrons, and in an octahedron spin–orbit coupling usually leaves such an ion with no moment (J = 0). So the real crystal may well have no moments on Os, and no order of them. In our tests K₂OsBr₆ and Ba₂YIrO₆ kept their moments even with the coupling, though both are really non-magnetic (Warzanowski et al., doi:10.1103/PhysRevB.108.125120, 2023; and Hammerath et al., arXiv:1707.06027, 2017)."]}, "run_times": {"this_property": ["HSE06 single point with band energies (18 atoms, 3×3×3 k-mesh, bands at 5 k-points, spin-polarised): 34 s on 16 vCPUs (AMD EPYC).", "r²SCAN+rVV10 single point with independent-particle optics (18 atoms, 128 k-points, 183 bands, k·p interpolation between the k-points, spin-polarised): 48 s on 16 vCPUs (AMD EPYC).", "r²SCAN+rVV10 single point with independent-particle optics (18 atoms, 128 k-points, 1 k-point for the optics, 34 empty bands, spin-polarised): 26 s on 16 vCPUs (AMD EPYC).", "Together these used 29 vCPU-minutes."]}}